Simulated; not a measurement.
{"formula": "Ti4RhZn", "space_group": "P4/mmm", "property": "electric field gradients and quadrupole couplings", "method": {"name": "r²SCAN", "program": "dft", "known_error": "In our tests on 74 crystals, 83 quadrupole couplings of various elements lay typically 10% from the measured ones, and within 25% four times in five, though small ones can be far off."}, "notes": ["The gradients are for atoms at rest. Vzz is the tensor's principal value of largest size. A coupling is the size of eQVzz/h, for the isotope's tabulated quadrupole moment Q (Stone, IAEA, INDC(NDS)-0833, 2021). A site's number counts its element's sites in the structure's order."], "caution": "Some of these results are doubtful; see the notes after them.", "structure": {"cell": {"a": 3.05, "c": 10.096}, "sites": [["Ti", "2g", 0, 0, 0.3324], ["Ti", "2h", 0.5, 0.5, 0.1572], ["Rh", "1a", 0, 0, 0], ["Zn", "1d", 0.5, 0.5, 0.5]], "relaxed_in": "r²SCAN", "starting_structure": "a calculated one from the Open Quantum Materials Database"}, "values": {"sites": {"Ti1": {"Vzz_1e21_V_per_m2": 2.04, "asymmetry": 0.0, "isotope": "49Ti", "quadrupole_coupling_size_MHz": 12.2, "highest_NQR_line_MHz": 2.61}, "Ti2": {"Vzz_1e21_V_per_m2": -0.13, "asymmetry": 0.0, "isotope": "49Ti", "quadrupole_coupling_size_MHz": 0.749, "highest_NQR_line_MHz": 0.161}, "Rh": {"Vzz_1e21_V_per_m2": -2.12, "asymmetry": 0.0}, "Zn": {"Vzz_1e21_V_per_m2": -1.54, "asymmetry": 0.0, "Vzz_axis": "along c", "isotope": "67Zn", "quadrupole_coupling_size_MHz": 4.53, "highest_NQR_line_MHz": 1.36}}}, "ground_state": {"method": "r²SCAN", "program": "dft", "energy_above_hull_meV_per_atom": 0, "magnetic_order": "none"}, "notes_on_the_results": {"notes": ["At Ti1, Ti2 and Rh, a coarser mesh of k-points may change the gradient by up to a quarter, or by 0.04 × 10²¹ V/m² where it is small."]}, "run_times": {"this_property": ["r²SCAN single point with electric field gradients (6 atoms, 4,332 k-points): 10 s on 16 vCPUs (AMD EPYC).", "r²SCAN single point with electric field gradients (6 atoms, 1,936 k-points): 23 s on 4 vCPUs (AMD EPYC).", "Together these used 4.2 vCPU-minutes."]}}